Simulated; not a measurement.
{"formula": "La4SbTe3", "space_group": "Cmmm", "property": "Mössbauer parameters", "of": {"nucleus": "121Sb"}, "method": {"name": "r²SCAN+rVV10", "program": "dft", "known_error": "In our tests its isomer shifts missed 16 measured ones by 0.5 mm/s on average, and its quadrupole couplings missed 83 measured ones of various elements, three of them Sb's, by 10% in the median."}, "notes": ["The parameters are for atoms at rest. Velocities are for the γ ray of 37.13 keV. The coupling is eQVzz, for the ground level's tabulated quadrupole moment Q of −543 mb (Stone, IAEA, INDC(NDS)-0833, 2021).", "The isomer shift is against InSb, from the density at the nucleus by a straight line that is fitted to the measured shifts of 16 sites. In our tests that line put InSb itself at +0.47 mm/s, and not at zero. How well it ranks similar crystals hasn't been tested.", "Spin–orbit coupling is left out, which can move the gradients at and beside Sb and Te. In our tests it moved some heavy elements' by next to nothing, and Bi's in Bi₂Se₃ by over half."], "caution": "Some of these results are doubtful; see the notes after them.", "values": {"sites": {"Sb": {"isomer_shift_mm_per_s": 1.23, "quadrupole_coupling_mm_per_s": 0.42, "Vzz_1e21_V_per_m2": -0.95, "asymmetry": 0.28, "Vzz_axis": "along c"}}}, "structure": {"cell": {"a": 9.162, "b": 12.958, "c": 4.582}, "sites": [["La", "4g", 0.2555, 0, 0], ["La", "4j", 0, 0.253, 0.5], ["Sb", "2c", 0.5, 0, 0.5], ["Te", "2d", 0, 0, 0.5], ["Te", "4e", 0.25, 0.25, 0]], "relaxed_in": "r²SCAN+rVV10", "starting_structure": "a calculated one from the Alexandria database"}, "ground_state": {"method": "r²SCAN+rVV10", "program": "dft", "energy_above_hull_meV_per_atom": 0, "magnetic_order": "none"}, "notes_on_the_results": {"notes": ["At Sb, a coarser mesh of k-points changes the quadrupole coupling by 0.02 mm/s.", "By Löwdin's projections, Sb's valence shell holds 1.52 s and 3.87 p electrons, of which the p orbital along the axis of Vzz holds 1.29 electrons, and the two across it 1.29 each on average. These counts move charge from anions to cations, so they compare only between sites with like neighbours, and to about 0.03 electron. In our tests an imbalance of under 0.2 electron followed the gradient poorly. In a few test crystals an s electron was worth about −19 mm/s of shift, and a p electron +1."]}, "run_times": {"this_property": ["r²SCAN+rVV10 single point with electric field gradients, 2 runs (8 atoms): 10 s (704 k-points) and 19 s (1,458 k-points) on 16 vCPUs (AMD EPYC).", "r²SCAN+rVV10 single point (8 atoms, 336 k-points): 11 s on 16 vCPUs (AMD EPYC).", "Together these used 11 vCPU-minutes."]}}